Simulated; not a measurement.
{"formula": "ZnPt2AuO6", "space_group": "Cmmm", "property": "plasma frequency and Fermi velocity", "method": {"name": "r²SCAN", "program": "The DFT code and BoltzTraP2 26.3.1", "known_error": "In our tests on 28 metals, its plasma frequencies missed the measured ones by 13% in the median and were mostly too high, most of all in the magnets Fe and FeSn, at 1.7 and 2.6 times the measured."}, "notes": ["BoltzTraP2 interpolated the bands from 312 irreducible k-points. The sums over the Fermi surface are at 300 K, without spin–orbit coupling. The plasma frequency is Drude's, unscreened. All electrons are taken to have one mean free path λ, which isn't calculated. Correlations that make electrons heavier are left out."], "structure": {"cell": {"a": 7.059, "b": 10, "c": 3.295}, "sites": [["Zn", "2a", 0, 0, 0], ["Pt", "4f", 0.25, 0.25, 0.5], ["Au", "2b", 0.5, 0, 0], ["O", "4j", 0, 0.1472, 0.5], ["O", "8p", 0.211, 0.3685, 0]], "relaxed_in": "r²SCAN", "starting_structure": "a calculated one, made by putting other elements into a structure from the Materials Project or the Crystallography Open Database and relaxing it with the learned potential PET-OMat"}, "values": {"plasma_frequency_eV": 2.42, "rms_fermi_velocity_1e5_m_per_s": 3.2, "resistivity_times_mean_free_path_1e-16_ohm_m2": 28.5, "lowest_plasma_frequency_eV": 1.27, "highest_plasma_frequency_eV": 3.2, "resistivity_times_mean_free_path_along_best_axis_1e-16_ohm_m2": 17.9, "resistivity_times_mean_free_path_along_worst_axis_1e-16_ohm_m2": 93.9}, "ground_state": {"method": "r²SCAN", "program": "dft", "energy_above_hull_meV_per_atom": 72, "magnetic_order": "none"}, "notes_on_the_results": {"notes": ["The plasma frequency is 3.20 eV along c, 2.39 along b and 1.27 along a, with a root mean square of 2.42. On their own k-mesh, these sums have 0.25 states per eV and atom at the Fermi level.", "The resistivity times λ is 17.9 × 10⁻¹⁶ Ω m² along c, 25.8 along b and 93.9 along a, with a harmonic mean of 28.5."]}, "run_times": {"this_property": ["r²SCAN single point with band energies (10 atoms, 384 k-points, bands at 120 k-points): 18 s on 4 vCPUs (AMD EPYC).", "r²SCAN single point with band energies, 2 runs (10 atoms, 384 k-points): 10 s (bands at 312 k-points) and 10 s (bands at 320 k-points) on 16 vCPUs (AMD EPYC).", "BoltzTraP2, band interpolation and Boltzmann transport, 2 runs (10 atoms, 4 bands): 3 s (120 irreducible k-points) and 3 s (312 irreducible k-points) on 4 vCPUs (AMD EPYC).", "Together these used 6.9 vCPU-minutes."]}}